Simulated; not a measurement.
{"formula": "ZnRhF5", "space_group": "C2/c", "property": "point defect", "of": {"defect": "Rh on Zn's site"}, "method": {"name": "HSE06 supercell at one k-point, with the atoms held where r²SCAN left them after a search in PBEsol, and corrected for its size", "program": "VASP 6.6.1, with our DFT code for the band gap and the permittivities, and pydefect 0.10.1 for the correction"}, "notes": ["Charges from +3 to −1 were calculated, in a supercell of 70 atoms whose images lie 9.7 Å apart. There, at one mean-value k-point, away from Γ, VASP relaxed 17 defect structures with PBEsol, and then, with r²SCAN, the best at each charge that the defect held. A relaxation stops, often at its first step in the second functional, once it is predicted to gain under 4 meV more in the first or 8 meV in the second, and that gain is counted. One that runs out of steps may have up to 50 meV left. The size correction (after Kumagai and Oba) uses a static permittivity of 5.1 to 12.5 by axis.", "VASP then ran HSE06 on four of the defect's structures and on the perfect cell, with the atoms held. Those are the states that were stable in r²SCAN or might become so, with any other spin that lay lowest in PBEsol but that neither of the two could hold, and the hybrid hasn't tested any other charge. The valence-band top is the perfect cell's highest level, moved by r²SCAN's step from its k-point to the true top, and the gap of 3.2 eV is HSE06's by our DFT code.", "Where Rh has a partly filled d or f shell, its levels are less sure, since its structures and spins come from semilocal functionals, and a hybrid too can misplace such a shell. This method has missed carriers that trap themselves on low-spin Co in its oxides, so it may miss one on Rh here, and a level near a band edge may in truth be deeper.", "Only the nearest neighbours are listed, so longer bonds may be left out.", "In such a compound of Rh, HSE06's gap may be too wide as well as too narrow, and the levels' depths err with it.", "The remaining notes are on the crystal's structure and ground state.", "In our tests on compounds of Rh, Ir, Pd, Pt or Au with oxygen or a halogen, the gap in r²SCAN was typically 30 to 50% narrower than HSE06's, which may itself be too wide."], "caution": "Some of these results are doubtful; see the notes after them.", "structure": {"cell": {"a": 8.333, "b": 6.293, "c": 7.351, "beta": 114.21}, "sites": [["Zn", "4e", 0, 0.4811, 0.25], ["Rh", "4a", 0, 0, 0], ["F", "4e", 0, 0.1179, 0.25], ["F", "8f", -0.035, 0.3059, 0.5337], ["F", "8f", 0.2482, 0.5662, 0.8546]], "relaxed_in": "r²SCAN", "starting_structure": "a calculated one from the Alexandria database"}, "values": {"host_band_gap_eV": 3.23, "stable_charges": [1, 0], "further_charges_may_be_stable": true, "transition_levels": [{"charges": "+1/0", "above_valence_band_eV": 1.72, "below_conduction_band_eV": 1.51}]}, "ground_state": {"method": "r²SCAN", "program": "our DFT code", "energy_above_hull_meV_per_atom": 71, "magnetic_order": "none"}, "notes_on_the_results": {"notes": ["The study in r²SCAN has these doubts. At a charge of −1, but for the move of the conduction-band bottom to HSE06's, electrons are bound hardly more deeply than in the perfect crystal, if at all, and may lie on the host. So that charge isn't counted. Whether a charge more negative than 0 is stable isn't known, since that turns on an energy that this method can't give. The hybrid ran only on its structures, so a level beside a charge of −1 isn't settled here either.", "As the Fermi level rises through the gap, the defect's charge goes from +1 to 0. (+1/0) lies 1.72 eV above the valence-band top and 1.51 eV below the conduction-band bottom. No negative state was found to be stable in the gap.", "Counting from the valence-band top, the study from r²SCAN's energies, in the same gap, has (+1/0) at 1.78 eV; (0/−1) at 3.12 eV. Not all of that study's levels are settled.", "At a charge of +1, it has 6 F at 1.97 to 2.09 Å, where Zn had 5 F at 1.91 to 2.29 Å (of which 1 F is now 2.87 Å away), and one F atom has moved 0.8 Å away from the defect's site. At a charge of 0, with one unpaired electron and 87% of the atoms' spin on one Rh, it has 6 F at 1.98 to 2.35 Å, where Zn had 5 F at 1.91 to 2.29 Å.", "The remaining notes are on the crystal's structure and ground state.", "The crystal's relaxation moved far from the starting structure."], "on_the_method": {"known_error": "This sort of defect wasn't checked systematically, but donors' levels deeper than 0.1 eV were 0.3 eV from measured ones on average, and anion vacancies' 0.5 eV."}}, "run_times": {"this_property": ["Our DFT code, r²SCAN single point (14 atoms, 63 k-points): 5 s on 4 vCPUs (AMD EPYC).", "Our DFT code, HSE06 single point with band energies (14 atoms, 98 k-points, bands at 2 k-points): 72 s on 16 vCPUs (Intel Xeon).", "Our DFT code, r²SCAN single point with band energies (14 atoms, 128 k-points, bands at 4 k-points): 7 s on 4 vCPUs (AMD EPYC).", "Our DFT code, r²SCAN DFPT Γ-point phonons, permittivity and Born charges with their ground state (14 atoms, 147 k-points, further k-points of its own for the field's response): 86 s on 16 vCPUs (Intel Xeon).", "pydefect, finite-size charge corrections, 20 runs: 2 to 3 s each on 4 vCPUs, summing to 48 s.", "Its runs, timed or not, include those on the perfect crystal, and the semilocal search for the defect's structures."]}}